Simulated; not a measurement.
{"formula": "CsCeIn2Br6", "space_group": "R3", "property": "orbital make-up of the electronic states", "method": {"name": "r²SCAN+U (U = 1 eV on Ce), with Löwdin's projections of the states", "program": "dft", "known_error": "We haven't tested it with a U on an f shell, and without a U another choice of orbitals often changes a share by 10 to 60% of itself, and typically moves a centre by 0.1 eV, or by 0.3 for an early metal's d and 0.7 for a metal's p."}, "notes": ["The DFT code projects the states on free atoms' orbitals, made orthogonal by Löwdin's method, and our own script averages over energy, so counts and shares are approximate.", "A shell's centre is the mean energy of the middle 80% of its filled states, over all its element's atoms, and its marks are the means around their 10% and 90% points. Its count includes its share of the bonds, so a formally empty shell has one too.", "Energies are from the valence-band top, and states are counted down to −12 eV, or −17 for Cs 5p, Ce 5d, In 5s, In 5p and Br 4p. A shell may have gaps between its marks, so its centre is a mean and needn't be a level. Weight in a distant band can pull a mark far out, and the centre too.", "The U lowers the filled states of the shell that it acts on and raises the empty ones, so these figures depend on its size.", "The shares of the highest filled and the lowest empty state are means over any states that are degenerate with them. Those within 0.3 eV can differ, since a flatter band nearby can outweigh that state.", "The rest of the states lies in shells that aren't named, such as most elements' outer s, or in no orbital, as between the atoms. Most metals' empty p shells aren't projected on, so their neighbours' counts and shares take in part of that weight.", "The empty d shell of Cs isn't projected on, so the other atoms' shares take in part of that weight.", "The d shell of Ce is wide enough to take in part of the neighbours' states, so its weight in the filled states can be too high.", "These states are calculated without spin–orbit coupling, which would split Br 4p, Ce 4f, Cs 5p and In 5p.", "The remaining notes are on the crystal's structure and ground state.", "In our tests on UO₂, CeO₂ and CeF₃, the gap in r²SCAN+U was about 1 to 3 eV too narrow (against the measured gaps in Chen and Kaltsoyannis, J. Phys. Chem. C 126, 11426, 2022; Lukens et al., Chemical Science, 2023; and Itoh et al., Journal of Luminescence, 2009).", "r²SCAN+U can choose the wrong magnetic order, or give one to a crystal that really has none."], "caution": "The crystal's structure or ground state is in some doubt; see the notes after the results.", "structure": {"cell": {"a": 8.35, "c": 21.198}, "sites": [["Cs", "3a", 0, 0, 0], ["Ce", "3a", 0, 0, 0.4792], ["In", "3a", 0, 0, 0.2779], ["In", "3a", 0, 0, 0.7931], ["Br", "9b", 0.0319, 0.3124, 0.5504], ["Br", "9b", 0.0463, 0.7576, 0.3878]], "relaxed_in": "r²SCAN+U (U = 1 eV on Ce)", "starting_structure": "a calculated one from the Alexandria database"}, "values": {"filled_shells": {"Cs 5p": {"electrons_per_atom": 6.0, "centre_eV": -7.89, "lower_mark_eV": -7.9, "upper_mark_eV": -7.8}, "Ce 5d": {"electrons_per_atom": 1.6, "centre_eV": null, "lower_mark_eV": null, "upper_mark_eV": -1.7}, "Ce 4f": {"electrons_per_atom": 1.2, "centre_eV": -0.17, "lower_mark_eV": -1.7, "upper_mark_eV": 0.0}, "In 5s": {"electrons_per_atom": 1.9, "centre_eV": -2.42, "lower_mark_eV": -4.5, "upper_mark_eV": -0.3}, "In 5p": {"electrons_per_atom": 0.8, "centre_eV": null, "lower_mark_eV": null, "upper_mark_eV": -1.6}, "Br 4p": {"electrons_per_atom": 5.4, "centre_eV": -2.3, "lower_mark_eV": -3.3, "upper_mark_eV": -1.5}}, "shares_within_0.3_eV_of_the_valence_band_top_percent": {"Ce 4f": 55, "In 5s": 21, "Br 4p": 20, "Ce 5d": 2, "In 5p": 1, "the rest": 1}, "shares_within_0.3_eV_of_the_conduction_band_bottom_percent": {"Ce 4f": 96, "Br 4p": 3, "the rest": 1}, "shares_of_the_highest_filled_state_percent": {"In 5s": 47, "Br 4p": 43, "Ce 4f": 4, "Ce 5d": 4, "In 5p": 2, "the rest": 1}, "shares_of_the_lowest_empty_state_percent": {"Ce 4f": 96, "Br 4p": 2, "the rest": 1}, "other_spins_edge_below_the_valence_band_top_eV": 0.0, "other_spins_edge_above_the_conduction_band_bottom_eV": 0.85, "top_and_bottom_have_opposite_spins": true}, "ground_state": {"method": "r²SCAN+U", "program": "dft", "energy_above_hull_meV_per_atom": 49, "magnetic_order": "ferromagnetic", "kind_of_order_is_decided_in_this_method": false}, "notes_on_the_results": {"notes": ["Part of Ce 5d lies far down, among the s bands, which pull its lower mark down to −13.6 eV, and can pull its centre too, which comes out at −3.79 eV, so neither is given as a value.", "Part of In 5p lies far down, among the s bands, which pull its lower mark down to −14.4 eV, and can pull its centre too, which comes out at −4.00 eV, so neither is given as a value.", "The highest energy at which Cs 5p holds most of the states is −7.82 eV, and the next band begins 3.15 eV above that.", "The remaining notes are on the crystal's structure and ground state.", "The magnetic order is undecided, since the lowest states are too close to rank with confidence. The spins lie 8.3 Å or more apart and hardly couple, so they would be paramagnetic at all but the lowest temperatures.", "The electrons with a U may settle in several states, and this is the lowest that a search found in this cell."]}, "run_times": {"this_property": ["r²SCAN+U single point with density of states (10 atoms, 4×4×4 k-mesh, 8×8×8 k-mesh for the density of states, spin-polarised): 1.8 min on 16 vCPUs (Intel Xeon)."]}}